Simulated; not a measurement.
{"formula": "La8AuZn2", "space_group": "C2/m", "property": "Mössbauer parameters", "of": {"nucleus": "197Au"}, "method": {"name": "r²SCAN", "program": "dft", "known_error": "Those of linear gold(I) were 11 to 38% too small, and those of square-planar gold(III) up to 1.9 mm/s off, most of all where the measured one is near zero."}, "notes": ["Spin–orbit coupling is left out, which can move the gradients at and beside Au. In our tests it moved some heavy elements' by next to nothing, and Bi's in Bi₂Se₃ by over half.", "The line was fitted to shifts from −1.47 to +2.45 mm/s, so one outside that range may be further off."], "values": {"sites": {"Au": {"isomer_shift_mm_per_s": null, "quadrupole_splitting_mm_per_s": -0.62, "Vzz_1e21_V_per_m2": -5.84, "asymmetry": 0.16, "Vzz_axis": "towards a neighbouring La"}}}, "structure": {"cell": {"a": 18.828, "b": 5.353, "c": 6.956, "beta": 100.68}, "sites": [["La", "4i", 0.0891, 0, 0.4451], ["La", "4i", 0.1626, 0, 0.9533], ["La", "4i", 0.2999, 0, 0.6867], ["La", "4i", 0.4712, 0, 0.2292], ["Au", "2a", 0, 0, 0], ["Zn", "4i", 0.3053, 0, 0.2555]], "relaxed_in": "r²SCAN", "starting_structure": "a calculated one from the Alexandria database"}, "ground_state": {"method": "r²SCAN", "program": "dft", "energy_above_hull_meV_per_atom": null, "magnetic_order": "none"}, "notes_on_the_results": {"notes": ["The parameters are for atoms at rest. Velocities are for the γ ray of 77.3 keV. The splitting has the sign of eQVzz, for the ground level's tabulated quadrupole moment Q of +547 mb (Stone, IAEA, INDC(NDS)-0833, 2021).", "At Au the isomer shift comes out as +7.01 mm/s.", "By Löwdin's projections in the DFT code, Au's d orbitals hold 9.55 electrons, and dxy + dx²−y² − (dxz + dyz)/2 − dz² is 0.00, with z along the axis of Vzz. These counts move charge from anions to cations, so they compare only between sites with like neighbours, and to about 0.03 electron. A positive imbalance makes Vzz more positive, but uneven p orbitals, which aren't counted, often outweigh it.", "The isomer shift is against a source in Pt, from the density at the nucleus by a straight line that is fitted to the measured shifts of 12 sites. It misses those by nearly a fifth of their range, so the shift isn't given as a value.", "The remaining notes are on the crystal's structure and ground state.", "We don't give the energy above the hull, which is in doubt."]}, "run_times": {"this_property": ["r²SCAN single point with electric field gradients (11 atoms, 648 k-points): 3.7 min on 4 vCPUs (Intel Xeon).", "r²SCAN single point with electric field gradients on a coarser k-mesh as a check (11 atoms, 280 k-points): 90 s on 4 vCPUs (Intel Xeon).", "r²SCAN single point (11 atoms, 280 k-points): 28 s on 16 vCPUs (AMD EPYC).", "Together these used 28 vCPU-minutes."]}}